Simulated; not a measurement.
{"material": "amorphous SiO₂/largely crystalline HfO₂ with an oxide layer of 75% Ca and 25% Sn", "family": "dipole layers between amorphous silica and largely crystalline hafnia", "design": {"dopant": "Sn", "codopant": "Ca", "share": 75}, "added_cations_1e14_per_cm2": {"Ca": 5.44, "Sn": 1.81}, "method": "Learned potentials made this structure. NEP89 quenched the two films, and PET-MAD relaxed them, and then, with every mass set to 25 u, melted the middle of the stack at 5000 K, held it at 3200 K for 4.5 ps, cooled it to 1400 K in 9 ps and then to 100 K, and relaxed it. r²SCAN at 500 eV (PAW, Γ point, dipole correction) then relaxed it for up to 12 steps, towards 0.12 eV/Å. Atoms tagged 0 stayed where the potentials put them, and those tagged 2 moved as one body. The undoped stacks' and crystalline oxides' values were calculated beforehand in the DFT code, with the same PAW files. A threshold shift is the vacuum step of a blank, which is the same stack with a layer of HfO₂, less this stack's.", "check_against_measurements": "This method missed its check: for six elements, differences between mean shifts were 0.32 V off, where 0.25 was allowed and predicting no change gives 0.44. That supports a large change's direction, and not its size. The other quantities are unchecked. No measured shift was compared for Ca. No measured shift was compared for Sn.", "limits": "There is no silicon channel, gate metal or fixed charge, and the layer was put at the interface by hand. The potentials have no explicit long-range electrostatics. PET-MAD's energies favour large dipoles more than r²SCAN's do, so it probably exaggerates differences between layers. The slab's free faces can set its gap. The melt's height is fixed by an assumed volume for each oxide, which the added thickness mostly repeats.", "note": "This is one small glass. Its step scatters from glass to glass by 0.6 to 1.2 V, depending on the layer, so only the mean of many is a prediction. A state's shares are as the DFT code divides it among the atoms, and another division would give other shares.", "zero_of_the_shifts": "The blank only adds HfO₂ to HfO₂, which should shift nothing, yet its vacuum step lies 0.26 ± 0.05 V from that of the stack with no layer, for an unknown cause. So the zero of these shifts is unsure by about that much, and those from the blank were mostly more negative than the measured ones.", "threshold_shift_of_all_cells_V": {"mean": -0.666, "standard_error": 0.08, "cells": 123, "mean_from_the_stack_with_no_layer": -0.394}, "r2SCAN": {"vacuum_step_hafnia_less_silica_eV": -1.015, "slab_gap_eV": 3.826, "highest_filled_state_shares": {"Si": 0.01, "O": 0.95, "Hf": 0.03, "Ca": 0.01, "Sn": 0.0}, "lowest_empty_state_shares": {"Si": 0.0, "O": 0.47, "Hf": 0.53, "Ca": 0.0, "Sn": 0.0}, "threshold_shift_V": 0.164, "largest_force_left_eV_per_angstrom": 0.103, "dopants": {"Ca": {"effective_coordination_number": 4.65, "oxygen_bond_angstrom": 2.375, "share_of_its_oxygens_on_Si": 0.52, "share_of_its_oxygens_on_Hf": 0.68}, "Sn": {"effective_coordination_number": 5.28, "oxygen_bond_angstrom": 2.022, "share_of_its_oxygens_on_Si": 0.18, "share_of_its_oxygens_on_Hf": 0.82}}, "Si_O_Si_bridges": 41, "oxygens_on_one_Si": 14, "O_O_bonds": 0}, "structure_from_the_learned_potentials": {"cell_angstrom": [10.5, 10.5, 29.0], "elements": "Si O Si O O O O O O Si O O O O Si Si O Si O Si O O O O Si O Si Si O O Si O O Si Si Si O O O Si O Si O O O Si Si Si Si O O O O O O O O O O O Si Si O O Si O O Si O O O O O O O Hf Hf O O Hf O O O Hf O O Hf O Hf O O Hf O Hf O O Hf Hf O O Hf O O Hf O O O O Hf Hf Hf O O O O O Hf O Hf O O O O O O O O Hf Hf O O O Hf Hf Hf O O O O O O Hf Hf O O O O Ca Ca O Ca O Ca O Ca O Sn Ca O O O Sn", "tags": "000101000011010100011110011110011111011001010010000110010001110111100011112121111121212121212111112212112121222211122122222112111221221212221222111111111111111111", "positions_angstrom": [[9.522, 5.212, 6.549], [1.116, 10.161, 7.76], [8.882, 2.516, 6.542], [1.522, 8.183, 9.524], [2.77, 6.05, 5.717], [6.823, 3.043, 13.327], [8.828, 3.955, 5.766], [6.67, 3.954, 9.115], [2.35, 8.626, 5.835], [1.227, 9.735, 6.17], [0.336, 7.398, 14.25], [9.152, 2.64, 14.623], [7.623, 1.512, 6.275], [4.701, 8.079, 10.377], [9.323, 7.994, 6.489], [3.248, 4.448, 9.289], [2.025, 3.406, 5.454], [4.542, 7.228, 9.0], [2.175, 1.933, 7.505], [2.875, 10.466, 11.253], [4.394, 1.889, 13.643], [0.659, 1.891, 9.559], [2.176, 1.191, 11.993], [5.944, 7.46, 8.181], [6.15, 8.318, 6.801], [4.471, 10.309, 11.554], [9.597, 7.967, 15.112], [10.382, 8.151, 9.497], [2.753, 0.262, 9.652], [8.635, 5.38, 7.917], [1.447, 2.0, 6.048], [9.282, 6.819, 16.241], [6.897, 9.601, 10.458], [6.622, 8.165, 14.161], [7.51, 3.029, 14.849], [0.453, 3.355, 10.305], [1.71, 0.561, 5.327], [4.151, 3.137, 9.519], [5.977, 8.421, 12.64], [3.375, 7.465, 6.285], [9.518, 6.581, 5.707], [5.37, 2.787, 12.638], [7.717, 8.217, 6.381], [4.164, 5.761, 9.665], [3.365, 7.484, 7.91], [2.111, 4.739, 6.431], [1.586, 7.745, 11.108], [8.258, 4.146, 8.892], [6.875, 0.624, 7.442], [3.033, 4.495, 7.726], [9.944, 7.774, 7.995], [6.044, 6.65, 14.383], [0.557, 3.252, 11.941], [5.924, 9.937, 6.894], [8.842, 2.826, 8.14], [8.535, 1.13, 10.856], [4.935, 7.755, 5.83], [0.576, 4.932, 6.929], [10.242, 9.147, 5.801], [9.587, 9.436, 10.021], [8.263, 10.379, 9.935], [5.693, 2.673, 9.572], [5.98, 1.523, 8.434], [8.246, 8.197, 14.149], [5.579, 9.171, 11.249], [9.467, 4.124, 10.084], [3.171, 6.881, 14.646], [1.67, 0.915, 8.657], [10.326, 1.927, 6.171], [8.086, 10.448, 8.287], [1.764, 4.296, 9.941], [2.267, 6.506, 11.784], [6.459, 0.358, 17.947], [7.453, 8.281, 17.72], [1.438, 4.637, 23.668], [2.529, 2.743, 13.187], [8.443, 6.082, 22.138], [10.078, 9.344, 15.846], [4.665, 8.77, 19.089], [5.665, 9.02, 17.275], [7.89, 3.301, 19.406], [1.268, 4.036, 16.651], [6.686, 2.247, 21.662], [9.8, 2.692, 19.428], [1.431, 2.194, 23.606], [10.06, 1.771, 17.63], [3.186, 3.49, 23.245], [1.484, 6.52, 19.964], [6.688, 3.496, 23.249], [1.266, 3.335, 19.657], [4.941, 9.888, 23.665], [0.236, 2.561, 15.918], [10.184, 7.489, 21.647], [0.746, 8.599, 20.014], [2.208, 8.592, 18.65], [1.474, 0.09, 20.008], [2.718, 5.317, 15.651], [3.604, 6.985, 18.823], [6.691, 10.216, 21.852], [8.444, 9.894, 23.663], [3.306, 10.334, 18.87], [3.191, 4.96, 21.853], [5.015, 6.072, 20.044], [6.62, 1.617, 19.458], [10.187, 10.216, 21.841], [8.226, 6.104, 20.057], [3.186, 2.239, 21.657], [3.224, 4.81, 18.703], [4.941, 0.831, 22.143], [10.191, 8.743, 23.231], [1.438, 0.828, 22.13], [10.179, 2.243, 21.651], [2.036, 6.512, 17.207], [5.391, 3.31, 19.25], [6.991, 5.587, 17.783], [8.439, 2.201, 23.614], [4.941, 6.079, 22.142], [7.529, 4.549, 15.364], [3.192, 8.742, 23.235], [6.701, 7.495, 21.656], [3.194, 7.488, 21.652], [3.193, 10.212, 21.844], [4.935, 4.64, 23.673], [9.833, 8.395, 18.79], [3.144, 1.771, 18.115], [1.44, 7.446, 23.6], [4.735, 0.948, 20.06], [3.384, 2.988, 19.588], [8.704, 6.769, 18.118], [8.45, 7.451, 23.613], [6.69, 4.967, 21.859], [4.805, 7.004, 17.134], [8.438, 0.835, 22.136], [1.44, 6.074, 22.134], [6.636, 4.937, 19.607], [4.934, 2.197, 23.619], [8.548, 0.952, 19.94], [4.946, 7.447, 23.611], [8.44, 4.645, 23.67], [10.189, 4.961, 21.849], [1.534, 1.752, 14.697], [6.696, 8.744, 23.241], [10.186, 3.491, 23.241], [1.442, 9.888, 23.656], [4.254, 3.991, 12.445], [1.827, 4.415, 14.074], [4.447, 4.325, 15.843], [1.954, 8.478, 15.771], [9.737, 1.503, 12.586], [3.796, 10.023, 16.898], [4.254, 6.328, 12.738], [5.841, 2.26, 11.134], [4.641, 1.639, 16.06], [10.432, 7.274, 10.962], [8.826, 10.17, 17.61], [6.779, 2.003, 15.792], [5.98, 5.574, 16.064], [0.396, 5.687, 12.828], [9.794, 4.756, 18.463], [2.088, 9.138, 11.804], [6.033, 9.157, 15.271], [1.22, 5.066, 18.474]]}, "structure_after_r2SCAN": {"cell_angstrom": [10.5, 10.5, 29.0], "elements": "Si O Si O O O O O O Si O O O O Si Si O Si O Si O O O O Si O Si Si O O Si O O Si Si Si O O O Si O Si O O O Si Si Si Si O O O O O O O O O O O Si Si O O Si O O Si O O O O O O O Hf Hf O O Hf O O O Hf O O Hf O Hf O O Hf O Hf O O Hf Hf O O Hf O O Hf O O O O Hf Hf Hf O O O O O Hf O Hf O O O O O O O O Hf Hf O O O Hf Hf Hf O O O O O O Hf Hf O O O O Ca Ca O Ca O Ca O Ca O Sn Ca O O O Sn", "tags": "000101000011010100011110011110011111011001010010000110010001110111100011112121111121212121212111112212112121222211122122222112111221221212221222111111111111111111", "positions_angstrom": [[9.522, 5.212, 6.549], [1.116, 10.161, 7.76], [8.882, 2.516, 6.542], [1.49, 8.222, 9.529], [2.77, 6.05, 5.717], [6.855, 3.021, 13.23], [8.828, 3.955, 5.766], [6.67, 3.954, 9.115], [2.35, 8.626, 5.835], [1.227, 9.735, 6.17], [0.297, 7.491, 13.989], [9.231, 2.579, 14.448], [7.623, 1.512, 6.275], [4.639, 8.137, 10.326], [9.323, 7.994, 6.489], [3.255, 4.451, 9.287], [2.025, 3.406, 5.454], [4.542, 7.228, 9.0], [2.175, 1.933, 7.505], [2.816, 10.448, 11.257], [4.435, 1.848, 13.53], [0.655, 1.886, 9.555], [2.073, 1.154, 11.989], [5.944, 7.46, 8.181], [6.15, 8.318, 6.801], [4.403, 10.316, 11.58], [9.586, 8.035, 14.9], [10.354, 8.132, 9.503], [2.745, 0.258, 9.657], [8.635, 5.38, 7.917], [1.447, 2.0, 6.048], [9.285, 6.876, 16.019], [6.813, 9.707, 10.397], [6.598, 8.203, 14.02], [7.607, 2.988, 14.705], [0.451, 3.361, 10.285], [1.71, 0.561, 5.327], [4.152, 3.137, 9.508], [5.964, 8.405, 12.509], [3.375, 7.465, 6.285], [9.518, 6.581, 5.707], [5.416, 2.752, 12.555], [7.717, 8.217, 6.381], [4.188, 5.76, 9.664], [3.365, 7.484, 7.91], [2.111, 4.739, 6.431], [1.557, 7.729, 11.097], [8.258, 4.146, 8.892], [6.875, 0.624, 7.442], [3.033, 4.495, 7.726], [9.944, 7.774, 7.995], [6.101, 6.659, 14.229], [0.585, 3.257, 11.911], [5.924, 9.937, 6.894], [8.842, 2.826, 8.14], [8.602, 1.123, 10.851], [4.935, 7.755, 5.83], [0.576, 4.932, 6.929], [10.242, 9.147, 5.801], [9.506, 9.366, 10.06], [8.246, 10.392, 9.934], [5.693, 2.672, 9.547], [5.98, 1.523, 8.434], [8.211, 8.306, 13.993], [5.522, 9.222, 11.189], [9.473, 4.135, 10.072], [3.183, 6.864, 14.512], [1.67, 0.915, 8.657], [10.326, 1.927, 6.171], [8.086, 10.448, 8.287], [1.764, 4.299, 9.919], [2.28, 6.487, 11.708], [6.265, 0.318, 17.694], [7.355, 8.253, 17.426], [1.301, 4.605, 23.386], [2.586, 2.764, 13.095], [8.306, 6.05, 21.855], [10.066, 9.421, 15.617], [4.536, 8.736, 18.872], [5.531, 8.921, 17.073], [7.772, 3.282, 19.155], [1.142, 4.111, 16.368], [6.549, 2.214, 21.38], [9.694, 2.689, 19.194], [1.294, 2.162, 23.323], [10.019, 1.738, 17.448], [3.05, 3.457, 22.962], [1.349, 6.502, 19.698], [6.551, 3.464, 22.966], [1.159, 3.358, 19.406], [4.804, 9.856, 23.382], [0.267, 2.504, 15.771], [10.048, 7.457, 21.364], [0.593, 8.623, 19.774], [2.078, 8.596, 18.452], [1.332, 0.12, 19.747], [2.784, 5.323, 15.564], [3.457, 6.96, 18.614], [6.554, 10.184, 21.569], [8.307, 9.862, 23.38], [3.178, 10.314, 18.62], [3.054, 4.928, 21.57], [4.869, 6.003, 19.774], [6.49, 1.606, 19.19], [10.051, 10.183, 21.558], [8.111, 6.092, 19.791], [3.049, 2.207, 21.374], [3.1, 4.773, 18.325], [4.804, 0.799, 21.86], [10.054, 8.711, 22.948], [1.302, 0.796, 21.847], [10.043, 2.211, 21.368], [1.931, 6.565, 16.992], [5.268, 3.292, 18.941], [6.938, 5.576, 17.551], [8.302, 2.169, 23.332], [4.804, 6.047, 21.859], [7.608, 4.521, 15.195], [3.056, 8.71, 22.952], [6.564, 7.462, 21.373], [3.058, 7.456, 21.37], [3.056, 10.18, 21.562], [4.798, 4.608, 23.39], [9.698, 8.431, 18.544], [3.001, 1.743, 17.84], [1.304, 7.414, 23.318], [4.6, 0.942, 19.783], [3.256, 2.97, 19.296], [8.626, 6.775, 17.876], [8.314, 7.418, 23.33], [6.553, 4.935, 21.576], [4.704, 6.921, 16.92], [8.302, 0.803, 21.854], [1.303, 6.042, 21.851], [6.522, 4.907, 19.348], [4.797, 2.165, 23.336], [8.405, 0.926, 19.663], [4.809, 7.415, 23.328], [8.303, 4.612, 23.387], [10.053, 4.929, 21.566], [1.646, 1.767, 14.614], [6.559, 8.712, 22.958], [10.05, 3.458, 22.958], [1.305, 9.856, 23.373], [4.317, 3.96, 12.331], [1.963, 4.454, 13.922], [4.498, 4.26, 15.592], [1.937, 8.498, 15.542], [10.004, 1.306, 12.476], [3.679, 9.947, 16.664], [4.27, 6.292, 12.627], [5.872, 2.192, 11.073], [4.747, 1.482, 15.86], [10.423, 7.212, 10.924], [8.681, 10.208, 17.322], [6.914, 1.962, 15.687], [6.003, 5.511, 15.828], [0.397, 5.624, 12.758], [9.666, 4.738, 18.214], [2.022, 9.127, 11.813], [5.926, 9.195, 15.077], [1.083, 5.08, 18.205]]}, "run_times": ["melt and quench of 2 cells with the learned potential PET-MAD, 64 runs (162 atoms): 1,901 to 6,134 s each on 4 vCPUs (AMD EPYC, Intel Xeon).", "r²SCAN relaxation, 128 runs (162 atoms): 123 to 1,045 s each on 16 vCPUs (AMD EPYC, Intel Xeon).", "HSE06 single point, 4 runs (162 atoms): 644 to 1,051 s each on 16 vCPUs (Intel Xeon)."]}